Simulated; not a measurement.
{"formula": "EuRu4Sb12", "space_group": "Im-3", "property": "the elastic constants, and the bulk, shear and Young's moduli, in a hybrid", "method": {"name": "small strains in a hybrid, starting from the crystal as relaxed in PBE0", "program": "dft", "run_in": "PBE0", "in_general": "The crystal is strained slightly along each independent direction, in the hybrid that relaxed it and its own magnetic order. Each cell's atoms are relaxed on a coarse k-mesh, and r²SCAN's change of stress on a fine one corrects for that, except in a magnetic or correlated insulator, or where a strain nearly closes r²SCAN's gap. The moduli are Hill's means at 0 K. The DFT code relaxes the crystal and each strained cell's atoms, and gives the stresses. Our own scripts combine them and fit the constants.", "caveats": ["The DFT code strained the relaxed crystal in PBE0. Its largest moment is 6.97 μB. Its stresses are corrected for a coarse k-mesh by runs of r²SCAN.", "Those differ slightly, which adds to the error of any difference between the runs, and can by itself fail a check."]}, "caution": "Some of these results are doubtful; see the notes after them.", "values": {"bulk_modulus_in_GPa": 109, "shear_modulus_in_GPa": 62, "Young's_modulus_in_GPa": 156}, "structure": {"cell": {"a": 9.28}, "sites": [["Eu", "2a", 0, 0, 0], ["Ru", "8c", 0.25, 0.25, 0.25], ["Sb", "24g", 0, 0.1586, 0.344]], "relaxed_in": "PBE0", "starting_structure": "a calculated one from the Materials Project"}, "notes_on_the_results": {"notes": ["The DFT code strained the relaxed crystal in PBE0. Its largest moment is 6.97 μB. Its stresses are corrected for a coarse k-mesh by runs of r²SCAN. r²SCAN has next to no gap there, so a second coarse mesh checks that correction. With unscreened exchange a metal's shear constants may be further off.", "Elastic constants in GPa (atoms relaxed under strains of about 2%): C₁₁ = 216, C₁₂ = 55.4, C₄₄ = 51.7.", "A polycrystal, by Hill's mean: bulk modulus 109 GPa, shear modulus 61.7 GPa, Young's modulus 156 GPa, Poisson's ratio 0.26.", "With 27 k-points on the coarse mesh in place of 8, the bulk and shear moduli are 107 and 53.8 GPa, and single strains' stiffnesses move by up to 16%.", "Held at PBE0's lattice and not its own, and with its atoms relaxed, r²SCAN gives a bulk modulus of 111 GPa and a shear modulus of 53.8 GPa."], "on_the_method": {"caveats": ["r²SCAN has next to no gap there, so a second coarse mesh checks that correction. With unscreened exchange a metal's shear constants may be further off.", "With 27 k-points on the coarse mesh in place of 8, the bulk and shear moduli are 107 and 53.8 GPa, and single strains' stiffnesses move by up to 16%."]}}, "run_times": {"this_calculation": ["r²SCAN relaxation in a fixed cell for the elastic constants, 3 runs (17 atoms, 7×7×7 k-mesh, spin-polarised): from 77 s (4 steps) to 6.5 min (5 steps) on 16 vCPUs (AMD EPYC), summing to 13 min.", "PBE0 relaxation in a fixed cell for the elastic constants, 3 runs (17 atoms, 2×2×2 k-mesh, spin-polarised): from 2.3 min (3 steps) to 7.2 min (4 steps) on 16 vCPUs, summing to 16 min.", "r²SCAN single point for the elastic constants, 5 runs (17 atoms, spin-polarised): from 11 s (2×2×2 k-mesh) to 26 s (3×3×3 k-mesh) on 4 vCPUs, summing to 82 s.", "r²SCAN single point for the elastic constants, 3 runs (17 atoms, 7×7×7 k-mesh, spin-polarised): 56 s to 8.6 min each on 16 vCPUs (Intel Xeon), summing to 16 min.", "PBE0 single point for the elastic constants, 2 runs (17 atoms, 3×3×3 k-mesh, spin-polarised): 4.4 to 8.3 min each on 32 vCPUs (AMD EPYC).", "Together these used 19 vCPU-hours."]}}